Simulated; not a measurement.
{"formula": "Y4HfPd15", "space_group": "P4/mmm", "property": "relaxed structure and formation energy", "method": {"name": "r²SCAN", "program": "dft", "known_error": "On alloys and other crystals with few anions or none in our tests, it missed measured formation enthalpies by 0.05 eV per atom and volumes by 1.5% on average. Its competing phases and elements may have used any of our builds. Put on one zero, their energies agreed within 0.13 meV per atom in nine of ten, but about one magnetic run in fifty ended in another state."}, "notes": ["A learned potential took the relaxation's first steps, and DFT finished it. No distortion of lower symmetry was looked for, except any that an order of spins or orbitals brings, so the crystal may be unstable against one.", "The values with spin–orbit coupling rest on a further run, with no atom moved. All the others leave it out.", "The hull is built from a list of measured and predicted phases of these elements, in the same method. Most of those were relaxed by a learned potential and then loosely by DFT, which in a few left the potential's cell as it was.", "In our tests the cohesive energies of 22 transition metals missed by 0.4 eV per atom on average, and a compound carries its elements' errors in proportion.", "The states at the Fermi level are averaged over about 0.1 eV.", "A label such as Y1 counts that element's sites, in the structure's order.", "The formation energy is relative to hcp Y (ferromagnetic in r²SCAN, unlike the real metal; the moments lower that metal by about 40 meV per Y atom), hcp Hf and fcc Pd (ferromagnetic in r²SCAN, unlike the real metal; the moments lower that metal by about 10 meV per Pd atom).", "Our list of phases has no other structure of this formula, so none was compared."], "structure": {"cell": {"a": 4.07, "c": 20.369}, "sites": [["Y", "2g", 0, 0, 0.1977], ["Y", "2g", 0, 0, 0.3989], ["Hf", "1a", 0, 0, 0], ["Pd", "1c", 0.5, 0.5, 0], ["Pd", "2e", 0, 0.5, 0.5], ["Pd", "2h", 0.5, 0.5, 0.1956], ["Pd", "2h", 0.5, 0.5, 0.3987], ["Pd", "4i", 0, 0.5, 0.0935], ["Pd", "4i", 0, 0.5, 0.2974]], "relaxed_in": "r²SCAN", "before_relaxation": {"source": "a guess, made by putting other elements into another crystal's structure, and relaxing or resizing it with learned potentials", "space_group": "P4/mmm", "cell": {"a": 4.071, "c": 20.375}, "sites": [["Y", "2g", 0, 0, 0.1972], ["Y", "2g", 0, 0, 0.3989], ["Hf", "1a", 0, 0, 0], ["Pd", "1c", 0.5, 0.5, 0], ["Pd", "2e", 0, 0.5, 0.5], ["Pd", "2h", 0.5, 0.5, 0.1959], ["Pd", "2h", 0.5, 0.5, 0.3986], ["Pd", "4i", 0, 0.5, 0.0938], ["Pd", "4i", 0, 0.5, 0.2973]]}}, "values": {"formation_energy_eV_per_atom": -0.889, "energy_above_hull_meV_per_atom": 0, "cohesive_energy_eV_per_atom": 5.11, "band_gap_eV": 0.0, "states_at_fermi_level_per_eV_per_atom": 0.27, "unenhanced_sommerfeld_coefficient_mJ_per_K2_per_mol_of_atoms": 0.64, "density_g_per_cm3": 10.48, "volume_Å3_per_atom": 16.87, "magnetic_order": "none", "formation_energy_with_spin_orbit_eV_per_atom": -0.884, "band_gap_with_spin_orbit_eV": 0.0, "states_at_fermi_level_with_spin_orbit_per_eV_per_atom": 0.28, "dimensions_of_bonding": 3, "is_polar": false, "nearest_neighbours_Å": {"Hf–Pd": 2.79, "Pd–Pd": 2.79, "Y–Pd": 2.88}, "neighbours": {"Y1 and Y2": "12 Pd at 2.88 to 2.94 Å [cuboctahedron]", "Hf": "12 Pd (8 at 2.79 and 4 at 2.88 Å) [cuboctahedron]", "Pd1": "8 Pd at 2.79 Å and 4 Hf at 2.88 Å [cuboctahedron]", "Pd2, Pd3, Pd4 and Pd6": "8 Pd at 2.88 to 2.91 Å and 4 Y at 2.88 to 2.90 Å [cuboctahedron]", "Pd5": "2 Hf at 2.79 Å, 8 Pd (2 at 2.79, 4 at 2.88 and 2 at 2.91 Å) and 2 Y at 2.94 Å [cuboctahedron]"}, "lowest_mixture_of_other_formulas": [{"formula": "Y2HfPd9", "space_group": "P4/mmm", "share_of_atoms": 0.6, "formation_energy_eV_per_atom": -0.892, "structure_is_from": "Alexandria"}, {"formula": "YPd3", "space_group": "Pm-3m", "share_of_atoms": 0.4, "formation_energy_eV_per_atom": -0.883, "structure_is_from": "the Materials Project"}], "energy_above_that_mixture_meV_per_atom": 0}, "notes_on_the_results": {"notes": ["The relaxed crystal is itself among the listed phases, one built by analogy with a form of Y₄ScPd₁₅.", "No lower state came from starting with parallel spins."]}, "run_times": {"relaxation_and_ground_state": ["The learned potential PET-MAD, first guess at the structure, which DFT may not use (20 atoms): 21 s on 4 vCPUs (AMD EPYC).", "r²SCAN single point, 4 runs (20 atoms): from 22 s (98 k-points, light settings) to 42 s (98 k-points, spin-polarised, light settings) on 4 vCPUs (Intel Xeon), summing to 2.4 min.", "r²SCAN single point (20 atoms, 676 k-points): 18 s on 16 vCPUs (AMD EPYC).", "r²SCAN relaxation, 2 runs (20 atoms, 4 steps): 18 s (128 k-points) and 62 s (676 k-points) on 16 vCPUs (Intel Xeon).", "r²SCAN single point with band energies (20 atoms, 128 k-points, bands at 96 k-points): 16 s on 16 vCPUs (AMD EPYC).", "r²SCAN single point with density of states (20 atoms, 50 k-points, 400-point k-mesh for the density of states): 10 s on 16 vCPUs (AMD EPYC).", "r²SCAN+SOC single point with density of states (20 atoms, 50 k-points, 400-point k-mesh for the density of states): 33 s on 16 vCPUs (AMD EPYC).", "Together these used 53 vCPU-minutes."]}}